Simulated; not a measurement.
{"formula": "LiScPaS4", "space_group": "Imma", "property": "effective masses", "method": {"name": "r²SCAN without spin–orbit coupling or phonons, as the bare bands' conductivity masses, averaged over each edge's carriers at 300 K", "program": "The DFT code and BoltzTraP2 26.3.1", "known_error": "Our tests don't cover masses that fail their checks, or that are from a gap under 0.1 eV."}, "notes": ["Carrier masses, by BoltzTraP2 on the DFT code's bands in r²SCAN without spin–orbit coupling, whose gap is 0.08 eV. They are averaged over the carriers in all of a band edge's valleys at 300 K, with one relaxation time. The figures in these notes are only a guide, and aren't given as values.", "Values are capped at 50 mₑ. A heavier mass is only rough, and the interpolation's noise can make it far too light.", "In reality an actinide's 5f bands are much changed by spin–orbit coupling and by correlation, which are left out, so the figures for any edge that is made of them are only a rough guide.", "The remaining notes are on the crystal's structure and ground state.", "Few compounds of Pa have been made, so a missing competing phase is likelier than usual.", "A partly filled 5f shell has several states in r²SCAN, and a calculation can end in one that is up to 0.1 eV per atom above the lowest, with another gap and another ranking of the magnetic orders.", "r²SCAN puts the filled 5f levels of protactinium too high and the empty ones too low, so the real gap may be much wider than r²SCAN's.", "r²SCAN can choose the wrong magnetic order, or give one to a crystal that really has none."], "caution": "Some of these results are doubtful; see the notes after them.", "values": {"electron_mass_mₑ": null, "hole_mass_mₑ": null}, "structure": {"cell": {"a": 7.532, "b": 8.119, "c": 10.909}, "sites": [["Li", "4e", 0, 0.25, 0.6369], ["Sc", "4c", 0.25, 0.25, 0.25], ["Pa", "4a", 0, 0, 0], ["S", "8h", 0, 0.0281, 0.2482], ["S", "8i", 0.2442, 0.25, 0.0103]], "relaxed_in": "r²SCAN", "starting_structure": "a calculated one from the Alexandria database"}, "ground_state": {"method": "r²SCAN", "program": "dft", "energy_above_hull_meV_per_atom": 46, "magnetic_order": "ferromagnetic", "kind_of_order_is_decided_in_this_method": false}, "notes_on_the_results": {"notes": ["Electrons, whose edge lies at Γ: 0.63 mₑ along a, 1.25 along c and 1.42 along b, with a harmonic mean of 0.97. Their density-of-states mass, that of one band with both spins which would hold as many carriers as all their valleys do, is 0.75 mₑ. At the edge's own wavevector, the next band of its spin lies 0.02 eV higher. Among the states within 0.1 eV of the edge, that vertical distance falls to zero. The other spin's edge lies about 0.15 eV higher.", "Holes, whose edge lies at Γ: 5.23 mₑ along b, 22.7 along a and 97 along c, with a harmonic mean of 12.2. Their density-of-states mass, that of one band with both spins which would hold as many carriers as all their valleys do, is 6.73 mₑ. At the edge's own wavevector, the next band of its spin lies 0.20 eV lower. Among the states within 0.1 eV of the edge, that vertical distance falls to about 0.04 eV. The other spin's edge lies about 2.21 eV lower.", "With a gap under 0.1 eV the masses are unsure, since a slight error in the levels could close it, or change a light mass greatly.", "The remaining notes are on the crystal's structure and ground state.", "The ground state's moments on protactinium are the spins alone, without the orbital moments that spin–orbit coupling brings. The real moments on protactinium, and their order, may be quite different, or they may vanish.", "The magnetic order is undecided, since the lowest states are too close to rank with confidence.", "The gap depends on the order: in r²SCAN and on the same k-points, another state, with opposed spins and no net moment, has a gap of 0.25 eV."]}, "run_times": {"this_property": ["r²SCAN single point with band energies, 5 runs (14 atoms, 360 k-points, spin-polarised): from 16 s (bands at 38 k-points) to 83 s (bands at 320 k-points) on 16 vCPUs, summing to 3.8 min.", "BoltzTraP2, band interpolation and Boltzmann transport (14 atoms, 7 bands, 327 irreducible k-points): 7 s on 4 vCPUs (AMD EPYC).", "Together these used 62 vCPU-minutes."]}}